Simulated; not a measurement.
{"title": "I* + H* → HI(g), at neighbouring atoms of two dimers in one row (Si–I and Ge–H) on Si(001)-2×1", "sort": "recombinative desorption", "process": "epitaxy on Si from the vapour, or its doping, pretreatment or contamination", "equation": "I* + H* → HI(g)", "surface": "Si(001)-2×1: rows of dimers, eight to a cell. It is clean but for the reacting site. The site is neighbouring atoms of two dimers in one row (Si and Ge), of which the first bears I and the second H. In the equation, * marks a group on the surface.", "series": [{"series": "recombinative desorption, as the reaction changes (crystal: Si; face: (001)-2×1; cover of the other sites: none; site: neighbouring atoms of two dimers in one row; site's atoms: Si and Ge)", "what_changes": "the reaction", "here": "I* + H* → HI(g), at neighbouring atoms of two dimers in one row (Si–I and Ge–H)"}, {"series": "recombinative desorption, as the site's atoms change (reaction: I* + H* → HI(g); crystal: Si; face: (001)-2×1; cover of the other sites: none; site: neighbouring atoms of two dimers in one row)", "what_changes": "the site's atoms", "here": "at neighbouring atoms of two dimers in one row (Si–I and Ge–H)"}, {"series": "recombinative desorption, as the site changes (reaction: I* + H* → HI(g); crystal: Si; face: (001)-2×1; cover of the other sites: none; site's atoms: Si and Ge)", "what_changes": "the site", "here": "at neighbouring atoms of two dimers in one row (Si–I and Ge–H)"}, {"series": "recombinative desorption, as the cover of the other sites changes (reaction: I* + H* → HI(g); crystal: Si; face: (001)-2×1; at neighbouring atoms of two dimers in one row (Si–I and Ge–H))", "what_changes": "the cover of the other sites", "here": "none"}], "method": {"slab": "The slab has 7 atomic layers, and was built at the bulk's r²SCAN+rVV10 lattice constants. Its lowest two layers are held, as is the underside's ending of H. The top's reconstruction and cover were chosen, and weren't tested against others. For this record DFT relaxed all but the 64 held atoms of the slab's 146 (GeSi₁₁₁H₃₃I), in a periodic cell of 15.37 by 15.37 Å at 90° (2.36 nm²) that is 25 Å high. Any DFT that went into making the slab beforehand, as for its lattice constants, was done in our DFT code, another plane-wave PAW code.", "dft": "Plane-wave PAW DFT in VASP 6.6.1, with a cutoff of 500 eV, the single k-point (0.25, 0.25), Gaussian smearing of 0.02 eV and a dipole correction. Each gas is one molecule in a box, at the same cutoff. The PAW datasets are VASP's Ge_d, H_GW, I and Si, whose projectors are applied in real space on slabs. Structures were converged on r²SCAN+rVV10's own forces, to 0.03 eV/Å unless a doubt says otherwise, by our optimiser, in which a learned potential only chooses the next point. Each energy is then a single point from a fresh start, with its total moment held at a whole number. Where a closed shell on a slab had orbitals that polarise easily, or a narrow gap, a start with opposed moments was tried too, and a triplet if that won, if the gap was narrow or, in r²SCAN+rVV10, if one atom had filled and empty levels close together. A molecule with a small gap was tried at other total moments. Other methods began from r²SCAN+rVV10's moments, and on a slab kept an open shell's total. The lowest state is given, and that search can miss a lower one. The values in HSE06-D3(BJ), rev-vdW-DF2 and RPBE are such single points on r²SCAN+rVV10's structures, and not those methods' own minima or saddles. RPBE has no dispersion term, so can put a state that dispersion binds, as it does a large adsorbed molecule, far too high. Short launches in RPBE start each run, seed its spins, and print the charges of r²SCAN+rVV10's orbitals, which they then hold still. Their energies and forces, of which VASP can warn, aren't used.", "search": "Paths were searched with the potential PET-MAD (PET-MAD-S 1.6, learned from r²SCAN without spin), with D3(BJ) added. From 1 choice of reacting atoms it relaxed 80 poses with the bonds half made, tried to climb from 1 of them to saddles, and drove the bonds from 10 other starts, and found 10 paths, repeats included. One of the lowest paths was then tried in DFT. A lower path, or another reaction altogether, may exist.", "zero_point_terms": "They are harmonic, from the vibrations of 9 atoms at and around the reacting bonds, with all the others held. Each is for r²SCAN+rVV10's own states, and needn't suit a method whose value is between others. DFT's are from central differences of 0.03 Å, which soften the turning of an X–H, so that a free H₂'s or HF's reads up to about 200i cm⁻¹. "}, "known_errors": ["This sort of step missed our check against measurements. Against 6 measured barriers to the desorption of H₂ from Si, Ge and diamond, and of HCl and HBr from Ge, with zero-point terms added and the lowest of our mechanisms for each, r²SCAN+rVV10 was off by 0.33 eV on average (15% of their mean size), and too high in 4. On the same structures the error was 0.34 eV (15%) in HSE06-D3(BJ), 0.43 eV (19%) in rev-vdW-DF2, 0.49 eV (21%) in RPBE. Of 8 differences over 0.3 eV between those cases, r²SCAN+rVV10 had the right sign in 8, and was off by 0.63 eV (39%) on average. Most of the references rest on desorption peaks with an assumed prefactor, and are uncertain by about 15%. The largest misses, on diamond, are each for one mechanism. These checks, and any counts of repeated searches, are from calculations in our DFT code, another code. On our DFT code's structures for 81 cases, VASP's barriers and energies differed from that code's by a mean 0.016 eV in r²SCAN+rVV10 (1.4% of their mean size), by 0.009 eV or less in HSE06-D3(BJ) and RPBE (under 1%), and by 0.031 eV in rev-vdW-DF2 (3%). In the 38 quickest of 64 cases that were repeated whole, r²SCAN+rVV10's values differed by a median 0.013 eV (1%). But three of those searches ended with another path or site, and had values up to fourfold, or 1.5 eV, apart.", "In 94 random steps of this kind, a second search with two to four times the tries found a path more than 0.1 eV lower, or one with no barrier, in 6, where barriers averaged 1.0 eV. Six slower ones hadn't ended, and neither search can find a mechanism that wasn't among its routes.", "In our DFT code, a finer k-mesh moved barriers and reaction energies by under 0.01 eV on average (under 1%), and by 0.17 eV at most.", "Energies are electronic ones, extrapolated to no smearing, with no zero-point, thermal or entropy terms and no spin–orbit coupling. They hold for this slab and coverage, and the slab's size wasn't varied for this case."], "doubts": ["Some of these results are doubtful; see the notes after them."], "reacting_bonds": {"site_and_mechanism": "the two groups join and leave", "bonds_to_form": ["I145–H146"], "bonds_to_break": ["Ge15–H146"], "bonds_free_to_break_or_stay": ["Si11–I145"]}, "outcome": "No saddle was found. The atoms were dragged into the product's bonding, and fell out of it when they were let go. So as far as it was followed, the step needs only the rise to the products apart. The rest of the way to the gas wasn't calculated.", "values": [{"quantity": "rise with no saddle", "definition": "The energy of the products apart less that of the surface before the step. r²SCAN+rVV10 found no saddle on the way. The other methods didn't test for one.", "eV": {"r²SCAN+rVV10": 2.46, "HSE06-D3(BJ)": 2.51, "rev-vdW-DF2": 1.99, "RPBE": 1.54}, "agreement": "The slab's 3 methods with dispersion span 0.52 eV, or 21% of r²SCAN+rVV10's value.", "zero_point_term_to_add_eV": {"r²SCAN+rVV10": -0.1}}, {"quantity": "reaction energy", "definition": "The energy of the products apart less that of the surface before the step. It's negative where the step releases energy. The surface after is the lowest of 3 relaxed forms.", "eV": {"r²SCAN+rVV10": 2.46, "HSE06-D3(BJ)": 2.51, "rev-vdW-DF2": 1.99, "RPBE": 1.54}, "agreement": "The slab's 3 methods with dispersion agree on the sign, and span 0.52 eV, or 21% of r²SCAN+rVV10's value. RPBE, without dispersion, has the same sign as r²SCAN+rVV10.", "zero_point_term_to_add_eV": {"r²SCAN+rVV10": -0.1}}], "notes": ["HSE06-D3(BJ)'s exact exchange is on VASP's coarser grid (PRECFOCK = Fast). "], "states": {"about": "All of these are r²SCAN+rVV10's, unless a key names another method. An atom's number is its place in the cell, and a bonded neighbour is any atom within about 1.3 times the sum of the covalent radii, which at a saddle can be a mere contact. Energies count from the surface before the step, with any arriving gas far away. Stiff vibrations are the harmonic ones above 1300 cm⁻¹, of the atoms around the reacting bonds alone. An atom's moment is that within its Voronoi cell. A slab's gap and edges are those of the whole thin slab at its k-points, surface states and underside included, so they aren't the material's own. Those points omit Γ, so they can overstate even the slab's gap, and serve only to compare states. Where a molecule has no bound empty level, its LUMO is a state of its box. The dipole is the whole cell's, and is positive where its positive end is on top. Bader's charges are left out where their basins were doubtful, and on a slab with covalent bonds between like atoms, where their signs can mislead. Hirshfeld's are on another scale, and are usually several times smaller. ", "in_order": [{"state": "the surface before the step", "is": "a minimum", "energy_eV": 0.0, "lengths_Å": {"I145–H146": 3.93, "Ge15–H146": 1.53, "Si11–I145": 2.47}, "stiff_vibrations_per_cm": [2086], "bonded_neighbours_Å": {"Si11": "Si27 2.34, Si23 2.35, Si12 2.40, I145 2.47", "Ge15": "H146 1.53, Si31 2.40, Si27 2.40, Si16 2.44", "I145": "Si11 2.47", "H146": "Ge15 1.53"}, "hirshfeld_charges_e": {"Si11": 0.04, "Ge15": 0.05, "I145": -0.06, "H146": -0.06}, "moments_muB": {"cell": 0.0, "Si16": -0.63, "Si12": 0.62}, "gap_eV": {"r²SCAN+rVV10": 0.58, "HSE06-D3(BJ)": 0.94}, "band_edges_from_the_vacuum_eV": {"r²SCAN+rVV10": {"highest_filled": -5.29, "lowest_empty": -4.71}, "HSE06-D3(BJ)": {"highest_filled": -5.44, "lowest_empty": -4.5}}, "dipole_e_Å": -0.31}, {"state": "the path's start", "is": "a minimum", "energy_eV": 0.0, "lengths_Å": {"I145–H146": 3.95, "Ge15–H146": 1.53, "Si11–I145": 2.47}}, {"state": "the path's end", "is": "no minimum, but the point to which the atoms were dragged", "energy_eV": 2.26, "lengths_Å": {"I145–H146": 1.62, "Ge15–H146": 3.44, "Si11–I145": 4.33}}, {"state": "the surface after the step", "is": "a minimum", "bonded_neighbours_Å": {"Si11": "Si27 2.32, Si23 2.33, Si12 2.34", "Ge15": "Si16 2.45, Si31 2.47, Si27 2.47"}, "hirshfeld_charges_e": {"Si11": 0.1, "Ge15": -0.06}, "gap_eV": {"r²SCAN+rVV10": 0.59, "HSE06-D3(BJ)": 0.95}, "band_edges_from_the_vacuum_eV": {"r²SCAN+rVV10": {"highest_filled": -5.34, "lowest_empty": -4.75}, "HSE06-D3(BJ)": {"highest_filled": -5.48, "lowest_empty": -4.53}}, "dipole_e_Å": -0.31}, {"state": "the leaving gas", "is": "a molecule of HI", "lengths_Å": {"I145–H146": 1.61}, "stiff_vibrations_per_cm": [2344], "bonded_neighbours_Å": {"I145": "H146 1.61", "H146": "I145 1.61"}, "hirshfeld_charges_e": {"I145": -0.04, "H146": 0.04}, "homo_lumo_gap_eV": {"r²SCAN+rVV10": 5.61, "HSE06-D3(BJ)": 6.2}}]}, "structures": {"about": "Positions in Å of the reacting groups and the atoms that hold them, with the vacuum along +z. The slab is periodic in its plane, so two bonded atoms may be printed a cell apart. The minima and saddles are r²SCAN+rVV10's.", "the path's start": "Si11 8.37 7.66 14.93; Si12 10.77 7.69 14.94; Ge15 8.42 11.52 15.03; Si16 10.85 11.55 14.92; Si23 7.80 5.69 13.79; Si27 7.77 9.60 13.75; Si31 7.78 13.45 13.74; I145 7.43 7.70 17.21; H146 7.85 11.55 16.45", "the surface after the step": "Si11 8.67 7.68 14.52; Si12 10.90 7.69 15.25; Ge15 8.28 11.53 15.40; Si16 10.57 11.53 14.56; Si23 7.79 5.65 13.80; Si27 7.78 9.71 13.81; Si31 7.78 13.35 13.81"}, "notes_on_the_results": {"doubts": ["A further relaxation, which began with an unpaired electron on each lone dangling bond, lowered the surface before the step by 0.16 eV in r²SCAN+rVV10, and the values use that form. The way to it wasn't calculated, and any other state with two such bonds may be too high by about as much."]}, "run_times": ["relaxations with the learned potential PET-MAD and D3(BJ) (146 atoms): 93 s on 8 vCPUs (AMD EPYC).", "r²SCAN+rVV10 relaxation in VASP, with the learned potential PET-MAD choosing the steps, 9 runs (144 to 148 atoms): 509 to 3,476 s each on 32 vCPUs (AMD EPYC, Intel Xeon).", "r²SCAN+rVV10 single point in VASP, after a rough start in RPBE, 11 runs (144 to 146 atoms): 1,449 to 4,014 s each on 32 vCPUs (AMD EPYC, Intel Xeon).", "search for the step's paths with the learned potential PET-MAD and D3(BJ) (146 atoms): 942 s on 16 vCPUs (AMD EPYC).", "r²SCAN+rVV10 search for saddles and their ends in VASP, with the learned potential PET-MAD choosing the steps (146 atoms): 62,789 s on 32 vCPUs (AMD EPYC).", "r²SCAN+rVV10 relaxation of a molecule in VASP, with the learned potential PET-MAD choosing the steps (2 atoms): 64 s on 8 vCPUs (Intel Xeon).", "r²SCAN+rVV10 single point of a molecule in VASP, after a rough start in RPBE (2 atoms): 112 s on 8 vCPUs (AMD EPYC).", "rev-vdW-DF2 single point of a molecule in VASP, after a rough start in RPBE (2 atoms): 34 s on 8 vCPUs (AMD EPYC).", "RPBE single point of a molecule in VASP, after a rough start in RPBE (2 atoms): 17 s on 8 vCPUs (AMD EPYC).", "HSE06-D3(BJ) single point of a molecule in VASP, after a rough start in RPBE (2 atoms): 25 s on 8 vCPUs (AMD EPYC).", "rev-vdW-DF2 single point in VASP, after a rough start in RPBE, 2 runs (144 to 146 atoms): 712 to 1,039 s each on 16 vCPUs (AMD EPYC).", "RPBE single point in VASP, after a rough start in RPBE, 2 runs (144 to 146 atoms): 320 to 648 s each on 16 vCPUs (AMD EPYC).", "HSE06-D3(BJ) single point in VASP, after a rough start in RPBE, 2 runs (144 to 146 atoms): 1,348 to 1,742 s each on 32 vCPUs (AMD EPYC).", "r²SCAN+rVV10 force constants by finite differences in VASP, 2 runs (144 to 146 atoms): 6,436 to 25,137 s each on 32 vCPUs (AMD EPYC, Intel Xeon).", "r²SCAN+rVV10 force constants by finite differences in VASP (2 atoms): 311 s on 8 vCPUs (AMD EPYC)."]}